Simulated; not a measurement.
{"formula": "Rb2SrCaAs2", "space_group": "P-4m2", "property": "spin–orbit splittings at the band edges", "method": {"name": "r²SCAN with spin–orbit coupling", "program": "dft", "known_error": "In our tests on 11 semiconductors with no atom heavier than tellurium, r²SCAN's split-off energies were typically 5% under the measured ones (in Carrier and Wei, arXiv:cond-mat/0403409), while its gaps are usually too narrow, and its spin splittings have had only one test against measurement (Sakano et al., arXiv:1205.3005)."}, "notes": ["The bands, and so the gap, were made self-consistent with spin–orbit coupling, with no atom moved.", "The remaining notes are on the crystal's structure and ground state.", "The gap in r²SCAN+rVV10 is typically 20 to 30% too narrow, by our tests."], "values": {"r²SCAN_gap_without_the_coupling_eV": 1.6, "r²SCAN_gap_with_the_coupling_eV": 1.59, "valence_top_at": "M", "conduction_bottom_at": "Γ", "valence_spin_splitting_meV": 0, "valence_spin_splitting_coefficient_α_eV_Å": "under 0.05", "conduction_spin_splitting_meV": 0, "conduction_spin_splitting_coefficient_α_eV_Å": "under 0.05"}, "structure": {"cell": {"a": 5.263, "c": 7.928}, "sites": [["Rb", "2g", 0, 0.5, 0.3764], ["Sr", "1a", 0, 0, 0], ["Ca", "1b", 0.5, 0.5, 0], ["As", "2g", 0, 0.5, 0.8095]], "relaxed_in": "r²SCAN+rVV10", "starting_structure": "a calculated one from the Open Quantum Materials Database"}, "ground_state": {"method": "r²SCAN+rVV10", "program": "dft", "energy_above_hull_meV_per_atom": 26, "magnetic_order": "none"}, "notes_on_the_results": {"notes": ["Without the coupling, neither edge is a threefold level that lies clear of the other bands, so no split-off energy is given.", "Spins at the valence edge: the band's two branches lie within 1 meV of each other. Near M they have no splitting that is linear in k, or one with a coefficient under 0.05 eV Å. The fit gives about 0.011, which is too small to be resolved here.", "Spins at the conduction edge: the band's two branches lie within 1 meV of each other. Near Γ they have no splitting that is linear in k, or one with a coefficient under 0.05 eV Å."]}, "run_times": {"this_property": ["r²SCAN single point, 2 runs (6 atoms): 9 s (36 k-points) and 10 s (245 k-points) on 4 vCPUs (Intel Xeon).", "r²SCAN single point with band energies, 2 runs (6 atoms, 36 k-points): 6 s (bands at 6 k-points) and 10 s (bands at 40 k-points) on 4 vCPUs (Intel Xeon).", "r²SCAN+SOC single point with band energies (6 atoms, 36 k-points, with a search for the band edges over many further k-points): 21 s on 16 vCPUs (Intel Xeon).", "Together these used 7.9 vCPU-minutes."]}}